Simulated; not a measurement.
{"material": "KNbO₃/La₀.₅Bi₀.₅Al₀.₂₅Sc₀.₇₅O₃ on SrZr₀.₂₅Hf₀.₇₅O₃(001)", "family": "junctions of perovskite oxides", "design": {"substrate": "SrZr0.25Hf0.75O3", "face": "001", "first": "KNbO3", "second": "La0.5Bi0.5Al0.25Sc0.75O3"}, "junction": "KNbO₃/La₀.₅Bi₀.₅Al₀.₂₅Sc₀.₇₅O₃ on SrZr₀.₂₅Hf₀.₇₅O₃(001)", "structure": "perovskite", "substrate": "SrZr₀.₂₅Hf₀.₇₅O₃", "face": "(001)", "method": {"program": "dft", "version": "0.2.0 for most permittivities and relaxations of superlattices", "settings": "PAW at 520 eV. Each layer is relaxed in r²SCAN as a strained bulk crystal. Its band edges are those of a dielectric-dependent hybrid, which is PBE0 with its share of exact exchange set once to the inverse of the layer's electronic permittivity in r²SCAN. r²SCAN adds the shifts from a finer k-mesh and from spin–orbit coupling. The potentials at the atoms of an r²SCAN superlattice line up the two layers, whose middles are held while the interfaces relax, and the barriers are the mean of its two interfaces'."}, "check_against_measurements": {"summary": "The barrier for holes was compared with five measured junctions (Schafranek et al., 2011; Treske et al., 2015; Baniecki et al., 2017; Kim et al., 2019; Hoffmann et al., 2026), which are too few for a verdict. Two of the five are photoemission values that their authors think 0.3 and 0.4 eV too small, and two more junctions were left out since laboratories disagree. Its mean error was 0.58 eV in a value, more than the measured values' mean size of 0.34 eV, and 0.43 eV in a change between two junctions, which beats predicting no change (0.73 eV) only through one of the five. Two barriers calculated as 1.1 eV were measured as 0.16 and 0.30 eV, and one calculated as −0.54 eV as 0.15 eV. HSE06, which hadn't been chosen beforehand, did better on the same five, with 0.37 eV in a value and 0.16 eV in a change. The barrier for electrons did worse than predicting no change, with a mean error of 1.2 eV on six junctions, whose values were derived from valence offsets and gaps, or from tunnelling fits that their authors call underestimates (Kim et al., 2017 and 2019; Cho et al., 2021). Alloys and the gaps are unchecked.", "properties": {"barrier for holes": {"bar": "missed, with too few cases, an error in a change of 0.43 eV, against a bar of 0.35 and 0.73 for predicting no change, and an error in a value of 0.58 eV, against a bar of 0.17", "least_change_taken_as_resolved": "0.75 eV"}}, "failed": {"barrier for electrons": "an error in a change of 0.83 eV, against a bar of 0.13 and 0.27 for predicting no change"}}, "warnings": "An alloy is one small ordered cell, the interfaces are undoped, and the atoms don't vibrate. Whether a layer could be grown, or would relax its strain, separate or take another structure, is untested. Each bulk layer keeps a centre of inversion, so a ferroelectric is calculated unpolarised. The superlattice's free planes can polarise. In five junctions with a titanate, barring their moves in the plane changed the r²SCAN line-up by up to 0.05 eV. Relaxed in the DFT code's r²SCAN, eleven alloys' lattice constants lay from 0.1% below to 0.8% above the interpolated ones, so an alloy's strains can be out by that much. Two B cations in equal amounts are in rock-salt order, whose gap may be far from a random alloy's. The layers share an AO plane at one interface and a BO₂ plane at the other, and the barriers are the mean of the two. Those planes leave no charge even where the cations' valences differ, so any electron gas is left out.", "definitions": "The barrier for electrons is the second layer's conduction edge less the first's, and that for holes is the first's valence edge less the second's. Of the four methods, the last is the result, and the only one that the check against measurements speaks of. The substrate only sets the lattice in the plane. Strain is positive under tension, against a lattice that in an alloy is interpolated linearly between calculated ones.", "barriers_from_the_first_layer_into_the_second_eV": {"r²SCAN": {"electrons": 2.176, "holes": -0.275}, "HSE06": {"electrons": 2.211, "holes": -0.468}, "dielectric-dependent hybrid": {"electrons": 2.256, "holes": -0.27}, "that hybrid with spin–orbit coupling": {"electrons": 1.815, "holes": -0.264}}, "calculated_alignment": "staggered (type II)", "layers": [{"material": "KNbO₃", "is_an_ordered_model_of_an_alloy": false, "strains_along_the_cell_vectors_in_the_plane_percent": [2.41, 2.41], "principal_strains_in_the_plane_percent": [2.41, 2.41], "strain_along_the_growth_percent": -0.85, "mean_bonds_A": {"Nb–O": 2.025}, "mean_B_O_B_angles_degrees": {"in the plane": 180.0, "across the plane": 180.0}, "electronic_permittivity_r2scan": 5.88, "share_of_exact_exchange": 0.17, "orbitals_of_the_edges_r2scan": {"valence": {"O 2p": 1.0}, "conduction": {"Nb 4d": 1.0}}, "gap_eV": {"r²SCAN": 1.796, "HSE06": 2.66, "dielectric-dependent hybrid": 2.741, "that hybrid with spin–orbit coupling": 2.707}, "structure_before_relaxing_A": {"symbols": ["O", "O", "O", "O", "O", "O", "O", "O", "O", "O", "O", "O", "Nb", "Nb", "Nb", "Nb", "K", "K", "K", "K"], "cell": [[5.788, 0.0, 0.0], [0.0, 5.788, 0.0], [0.0, 0.0, 7.878792]], "positions": [[1.3023, 1.5917, -0.196998], [4.1963, 1.3023, 0.196998], [1.5917, 4.4857, -0.196998], [4.4857, 4.1963, 0.196998], [0.289359, 0.0, 1.969698], [2.604641, 2.894, 1.969698], [1.3023, 1.5917, 4.136394], [4.1963, 1.3023, 3.742398], [1.5917, 4.4857, 4.136394], [4.4857, 4.1963, 3.742398], [-0.289359, 0.0, 5.909094], [3.183359, 2.894, 5.909094], [0.0, 0.0, 0.0], [2.894, 2.894, 0.0], [0.0, 0.0, 3.939396], [2.894, 2.894, 3.939396], [2.894, 0.0, 1.969698], [0.0, 2.894, 1.969698], [2.894, 0.0, 5.909094], [0.0, 2.894, 5.909094]]}, "structure_after_relaxing_A": {"symbols": ["O", "O", "O", "O", "O", "O", "O", "O", "O", "O", "O", "O", "Nb", "Nb", "Nb", "Nb", "K", "K", "K", "K"], "cell": [[5.788, 0.0, 0.0], [0.0, 5.788, 0.0], [0.0, 0.0, 7.923707]], "positions": [[1.44701, 1.446989, 7.923701], [4.34101, 1.447011, 6e-06], [1.44699, 4.340989, 7.923701], [4.34099, 4.341011, 6e-06], [2.1e-05, -1.1e-05, 1.980927], [2.893979, 2.893989, 1.980927], [1.44701, 1.446989, 3.961859], [4.34101, 1.447011, 3.961848], [1.44699, 4.340989, 3.961859], [4.34099, 4.341011, 3.961848], [5.787979, 1.1e-05, 5.94278], [2.894021, 2.894011, 5.94278], [0.0, -0.0, 0.0], [2.894, 2.894, 0.0], [0.0, -0.0, 3.961853], [2.894, 2.894, 3.961853], [2.893999, 4e-06, 1.980927], [1e-06, 2.894004, 1.980927], [2.894001, -4e-06, 5.94278], [-1e-06, 2.893996, 5.94278]]}}, {"material": "La₀.₅Bi₀.₅Al₀.₂₅Sc₀.₇₅O₃", "is_an_ordered_model_of_an_alloy": true, "strains_along_the_cell_vectors_in_the_plane_percent": [2.9, 2.9], "principal_strains_in_the_plane_percent": [2.9, 2.9], "strain_along_the_growth_percent": -0.69, "mean_bonds_A": {"Al–O": 1.963, "Sc–O": 2.121}, "mean_B_O_B_angles_degrees": {"in the plane": 154.8, "across the plane": 150.2}, "electronic_permittivity_r2scan": 5.05, "share_of_exact_exchange": 0.198, "orbitals_of_the_edges_r2scan": {"valence": {"O 2p": 0.816, "Bi 6s": 0.138, "Bi 6p": 0.032}, "conduction": {"O 2s": 0.091, "O 2p": 0.122, "Sc 3d": 0.117, "La 5d": 0.156, "La 4f": 0.014, "Bi 6p": 0.489}}, "gap_eV": {"r²SCAN": 3.697, "HSE06": 4.403, "dielectric-dependent hybrid": 4.727, "that hybrid with spin–orbit coupling": 4.258}, "structure_before_relaxing_A": {"symbols": ["O", "O", "O", "O", "O", "O", "O", "O", "O", "O", "O", "O", "Al", "Sc", "Sc", "Sc", "La", "Bi", "La", "Bi"], "cell": [[5.788, 0.0, 0.0], [0.0, 5.788, 0.0], [0.0, 0.0, 7.819817]], "positions": [[1.3023, 1.5917, -0.195494], [4.1963, 1.3023, 0.195494], [1.5917, 4.4857, -0.195494], [4.4857, 4.1963, 0.195494], [0.289402, 0.0, 1.954954], [2.604598, 2.894, 1.954954], [1.5917, 1.3023, 4.105403], [4.4857, 1.5917, 3.714414], [1.3023, 4.1963, 4.105403], [4.1963, 4.4857, 3.714414], [-0.289402, 0.0, 5.864863], [3.183402, 2.894, 5.864863], [0.0, 0.0, 0.0], [2.894, 2.894, 0.0], [0.0, 0.0, 3.909908], [2.894, 2.894, 3.909908], [2.894, 0.0, 1.954954], [0.0, 2.894, 1.954954], [2.894, 0.0, 5.864863], [0.0, 2.894, 5.864863]]}, "structure_after_relaxing_A": {"symbols": ["O", "O", "O", "O", "O", "O", "O", "O", "O", "O", "O", "O", "Al", "Sc", "Sc", "Sc", "La", "Bi", "La", "Bi"], "cell": [[5.788, 0.0, 0.0], [0.0, 5.788, 0.0], [0.043066, -0.161298, 7.900146]], "positions": [[1.533166, 1.131102, 7.551089], [4.475943, 1.425689, 0.306305], [1.355124, 4.201012, 7.593841], [4.2979, 4.4956, 0.349057], [0.459365, 0.205818, 1.857134], [2.401617, 2.657891, 1.969819], [1.824833, 0.992658, 4.226295], [4.628313, 1.621492, 3.538375], [1.202753, 4.00521, 4.361771], [4.006234, 4.634043, 3.673851], [5.371702, -0.367116, 6.043012], [3.42945, 2.968811, 5.930327], [-0.0, 0.0, -0.0], [2.894, 2.894, -0.0], [0.021533, -0.080649, 3.950073], [2.915533, 2.813351, 3.950073], [2.965518, 0.066872, 1.950635], [0.033254, 2.452621, 1.849691], [2.865548, -0.22817, 5.949511], [0.009813, 3.174081, 6.050455]]}}], "superlattice": {"thicknesses_A": {"KNbO₃": 21.8, "La₀.₅Bi₀.₅Al₀.₂₅Sc₀.₇₅O₃": 25.7}, "atoms_held": [1, 3, 6, 8, 11, 14, 17, 20, 23, 26, 29, 31, 34, 36, 39, 42, 45, 48, 51, 53, 56, 59, 63, 66, 70, 73, 76, 79, 82, 85, 89, 92, 95, 98, 102, 105, 108, 111, 115, 118], "structure_before_relaxing_A": {"symbols": ["O", "O", "O", "O", "O", "O", "O", "O", "O", "O", "O", "O", "O", "O", "O", "O", "O", "O", "O", "O", "O", "O", "O", "O", "O", "O", "O", "O", "O", "O", "O", "O", "O", "Nb", "Nb", "Nb", "Nb", "Nb", "Nb", "Nb", "Nb", "Nb", "Nb", "Nb", "K", "K", "K", "K", "K", "K", "K", "K", "K", "K", "K", "O", "O", "O", "O", "O", "O", "O", "O", "O", "O", "O", "O", "O", "O", "O", "O", "O", "O", "O", "O", "O", "O", "O", "O", "O", "O", "O", "O", "O", "O", "O", "O", "O", "O", "O", "O", "O", "O", "O", "Al", "Al", "Al", "Sc", "Sc", "Sc", "Sc", "Sc", "Sc", "Sc", "Sc", "Sc", "Sc", "La", "La", "La", "Bi", "Bi", "Bi", "La", "La", "La", "La", "Bi", "Bi", "Bi"], "cell": [[5.788, 0.0, 0.0], [0.0, 5.788, 0.0], [0.139964, -0.524219, 47.465669]], "positions": [[1.586974, 0.922771, 47.465663], [1.44701, 1.446989, 7.923701], [1.44701, 1.446989, 15.847408], [4.34101, 1.447011, 7.923713], [4.34101, 1.447011, 15.84742], [1.586955, 3.81677, 47.465663], [1.44699, 4.340989, 7.923701], [1.44699, 4.340989, 15.847408], [4.34099, 4.341011, 7.923713], [4.34099, 4.341011, 15.84742], [5.788021, -1.1e-05, 1.980927], [5.788021, -1.1e-05, 9.904634], [5.788021, -1.1e-05, 17.828341], [2.893979, 2.893989, 1.980927], [2.893979, 2.893989, 9.904634], [2.893979, 2.893989, 17.828341], [1.44701, 1.446989, 3.961859], [1.44701, 1.446989, 11.885566], [1.44701, 1.446989, 19.809273], [4.34101, 1.447011, 3.961848], [4.34101, 1.447011, 11.885555], [4.34101, 1.447011, 19.809262], [1.44699, 4.340989, 3.961859], [1.44699, 4.340989, 11.885566], [1.44699, 4.340989, 19.809273], [4.34099, 4.341011, 3.961848], [4.34099, 4.341011, 11.885555], [4.34099, 4.341011, 19.809262], [5.787979, 1.1e-05, 5.94278], [5.787979, 1.1e-05, 13.866487], [2.894021, 2.894011, 5.94278], [2.894021, 2.894011, 13.866487], [2.894021, 2.894011, 21.790194], [0.0, -0.0, 0.0], [5.788, -0.0, 7.923707], [5.788, -0.0, 15.847414], [2.894, 2.894, 7.923707], [2.894, 2.894, 15.847414], [5.788, -0.0, 3.961853], [5.788, -0.0, 11.88556], [5.788, 0.0, 19.809267], [2.894, 2.894, 3.961853], [2.894, 2.894, 11.88556], [2.894, 2.894, 19.809267], [2.893999, 4e-06, 1.980927], [2.893999, 4e-06, 9.904634], [2.893999, 4e-06, 17.828341], [5.788001, 2.894004, 1.980927], [5.788001, 2.894004, 9.904634], [5.788001, 2.894004, 17.828341], [2.894001, -4e-06, 5.94278], [2.894001, -4e-06, 13.866487], [5.787999, 2.893996, 5.94278], [5.787999, 2.893996, 13.866487], [5.787999, 2.893996, 21.790194], [1.500866, 1.252076, 23.416174], [1.543932, 1.090778, 31.31632], [1.586998, 0.92948, 39.216466], [4.486709, 1.385365, 24.071536], [4.529775, 1.224067, 31.971682], [4.572841, 1.062769, 39.871828], [4.475943, 1.425689, 0.306305], [1.322824, 4.321986, 23.458926], [1.36589, 4.160688, 31.359072], [1.408956, 3.99939, 39.259218], [4.308666, 4.455276, 24.114288], [4.351732, 4.293978, 32.014434], [4.394798, 4.13268, 39.91458], [4.2979, 4.4956, 0.349057], [0.470131, 0.165494, 25.622365], [0.513197, 0.004196, 33.522511], [0.556263, -0.157102, 41.422657], [2.412383, 2.617567, 25.73505], [2.455449, 2.456269, 33.635196], [2.498515, 2.294971, 41.535342], [1.835599, 0.952334, 27.991526], [1.878665, 0.791036, 35.891672], [1.921731, 0.629738, 43.791818], [4.639079, 1.581168, 27.303606], [4.682145, 1.41987, 35.203752], [4.725211, 1.258572, 43.103898], [1.213519, 3.964886, 28.127002], [1.256585, 3.803588, 36.027148], [1.299651, 3.64229, 43.927294], [4.017, 4.593719, 27.439082], [4.060066, 4.432421, 35.339228], [4.103132, 4.271123, 43.239374], [5.339402, 5.541858, 21.908097], [5.382468, 5.38056, 29.808243], [5.425534, 5.219262, 37.708389], [5.4686, 5.057964, 45.608535], [3.440216, 2.928487, 29.695558], [3.483282, 2.767189, 37.595704], [3.526348, 2.605891, 45.49585], [5.798766, -0.040324, 23.765231], [5.841832, -0.201622, 31.665377], [5.884898, -0.36292, 39.565523], [2.904766, 2.853676, 23.765231], [2.947832, 2.692378, 31.665377], [2.990898, 2.53108, 39.565523], [2.894, 2.894, 0.0], [5.820299, -0.120973, 27.715304], [5.863365, -0.282271, 35.61545], [5.906431, -0.443569, 43.515596], [2.926299, 2.773027, 27.715304], [2.969365, 2.611729, 35.61545], [3.012431, 2.450431, 43.515596], [2.976284, 0.026548, 25.715866], [3.01935, -0.13475, 33.616012], [3.062416, -0.296048, 41.516158], [5.83202, 2.412297, 25.614922], [5.875086, 2.250999, 33.515068], [0.130152, 2.089701, 41.415214], [2.833248, -0.107196, 21.814596], [2.876314, -0.268494, 29.714742], [2.91938, 5.358208, 37.614888], [2.962446, 5.19691, 45.515034], [5.808579, 3.133757, 29.815686], [5.851645, 2.972459, 37.715832], [5.894711, 2.811161, 45.615978]]}, "structure_after_relaxing_A": {"symbols": ["O", "O", "O", "O", "O", "O", "O", "O", "O", "O", "O", "O", "O", "O", "O", "O", "O", "O", "O", "O", "O", "O", "O", "O", "O", "O", "O", "O", "O", "O", "O", "O", "O", "Nb", "Nb", "Nb", "Nb", "Nb", "Nb", "Nb", "Nb", "Nb", "Nb", "Nb", "K", "K", "K", "K", "K", "K", "K", "K", "K", "K", "K", "O", "O", "O", "O", "O", "O", "O", "O", "O", "O", "O", "O", "O", "O", "O", "O", "O", "O", "O", "O", "O", "O", "O", "O", "O", "O", "O", "O", "O", "O", "O", "O", "O", "O", "O", "O", "O", "O", "O", "Al", "Al", "Al", "Sc", "Sc", "Sc", "Sc", "Sc", "Sc", "Sc", "Sc", "Sc", "Sc", "La", "La", "La", "Bi", "Bi", "Bi", "La", "La", "La", "La", "Bi", "Bi", "Bi"], "cell": [[5.788, 0.0, 0.0], [0.0, 5.788, 0.0], [0.139964, -0.524219, 47.465669]], "positions": [[1.523073, 0.819961, 47.140237], [1.44701, 1.446989, 7.923701], [1.490161, 1.472645, 15.838284], [4.34101, 1.447011, 7.923713], [4.389036, 1.419814, 15.870073], [1.560141, 3.863981, 47.082317], [1.44699, 4.340989, 7.923701], [1.489926, 4.313603, 15.845359], [4.34099, 4.341011, 7.923713], [4.3896, 4.369254, 15.875819], [5.87544, 0.047446, 1.968714], [5.788021, -1.1e-05, 9.904634], [5.849223, 0.013232, 17.852655], [2.76095, 2.881825, 2.067576], [2.893979, 2.893989, 9.904634], [2.860436, 2.885265, 17.82809], [1.416749, 1.412888, 4.029365], [1.44701, 1.446989, 11.885566], [1.459137, 1.39352, 19.950364], [4.3295, 1.472187, 3.951455], [4.34101, 1.447011, 11.885555], [4.298198, 1.422116, 19.815428], [1.410538, 4.390451, 4.004731], [1.44699, 4.340989, 11.885566], [1.474299, 4.407686, 19.934468], [4.327575, 4.324967, 3.941105], [4.34099, 4.341011, 11.885555], [4.323066, 4.337645, 19.748975], [5.743907, -0.000435, 5.954699], [5.787979, 1.1e-05, 13.866487], [2.875725, 2.900108, 5.963653], [2.894021, 2.894011, 13.866487], [3.029233, 3.001573, 21.705975], [-0.060356, 0.079354, 0.073154], [5.788, 0.0, 7.923707], [5.611751, 0.001646, 15.867364], [2.894, 2.894, 7.923707], [2.707487, 2.893182, 15.844744], [5.985781, 0.010336, 4.024528], [5.788, 0.0, 11.88556], [5.96155, -0.006343, 19.870057], [3.098542, 2.895358, 3.940307], [2.894, 2.894, 11.88556], [3.103552, 2.883076, 19.809751], [2.942155, -0.006657, 2.018517], [2.893999, 4e-06, 9.904634], [2.885757, -0.004256, 17.82013], [5.857195, 2.925751, 2.023637], [5.788001, 2.894004, 9.904634], [5.805665, 2.891218, 17.835844], [2.951212, 0.002229, 5.979643], [2.894001, -4e-06, 13.866487], [5.83646, 2.899972, 5.98252], [5.787999, 2.893996, 13.866487], [5.870345, 2.854228, 21.892571], [1.637829, 1.20463, 23.449474], [1.543932, 1.090778, 31.31632], [1.579497, 0.933916, 39.182286], [4.539206, 1.434259, 23.989073], [4.529775, 1.224067, 31.971682], [4.561083, 1.059997, 39.853637], [4.27067, 1.278671, -0.059843], [1.492808, 4.414504, 23.626275], [1.36589, 4.160688, 31.359072], [1.415374, 4.006034, 39.257757], [4.306751, 4.573388, 23.884658], [4.351732, 4.293978, 32.014434], [4.396057, 4.121574, 39.907122], [4.514195, 4.257573, 0.098634], [0.43509, 0.189964, 25.610632], [0.513197, 0.004196, 33.522511], [0.549754, -0.152017, 41.38166], [2.448563, 2.573556, 25.72664], [2.455449, 2.456269, 33.635196], [2.476174, 2.250973, 41.504312], [1.835096, 0.952689, 27.978514], [1.878665, 0.791036, 35.891672], [1.918674, 0.590939, 43.767757], [4.657402, 1.602268, 27.308839], [4.682145, 1.41987, 35.203752], [4.714816, 1.247279, 43.085989], [1.219735, 3.972624, 28.120693], [1.256585, 3.803588, 36.027148], [1.2441, 3.582683, 43.811281], [4.013056, 4.598304, 27.400907], [4.060066, 4.432421, 35.339228], [4.067339, 4.254212, 43.197712], [5.577059, 5.755141, 21.778469], [5.378512, 5.379457, 29.800954], [5.425534, 5.219262, 37.708389], [5.492028, 5.022227, 45.464033], [3.441942, 2.93237, 29.690627], [3.483282, 2.767189, 37.595704], [3.485314, 2.606625, 45.451984], [5.909776, -0.099091, 23.720042], [5.841832, -0.201622, 31.665377], [5.883739, -0.351086, 39.543896], [2.888045, 2.895518, 23.775946], [2.947832, 2.692378, 31.665377], [2.981983, 2.524988, 39.546675], [2.895536, 2.895971, 0.008366], [5.807913, -0.119228, 27.708368], [5.863365, -0.282271, 35.61545], [5.909448, -0.482772, 43.421023], [2.932959, 2.773988, 27.708767], [2.969365, 2.611729, 35.61545], [2.969752, 2.435866, 43.4731], [2.946637, 0.038264, 25.668674], [3.01935, -0.13475, 33.616012], [3.047527, -0.300528, 41.470523], [5.827667, 2.386971, 25.588374], [5.875086, 2.250999, 33.515068], [0.107676, 2.111453, 41.410046], [3.007669, -0.112635, 22.019928], [2.865786, -0.268232, 29.701442], [2.91938, 5.358208, 37.614888], [2.990759, 5.187628, 45.446275], [5.810507, 3.133345, 29.804027], [5.851645, 2.972459, 37.715832], [5.809054, 2.786281, 45.575972]]}}, "run_times": ["r²SCAN relaxation of a strained layer in the DFT code, 4 runs (20 atoms): 23 to 207 s each on 16 vCPUs (AMD EPYC, Intel Xeon).", "r²SCAN bands and permittivity of a strained layer in the DFT code, 2 runs (20 atoms): 39 to 91 s each on 16 vCPUs (AMD EPYC).", "r²SCAN, HSE06, dielectric-dependent hybrid and spin–orbit levels of a strained layer in the DFT code, 2 runs (20 atoms): 68 to 208 s each on 16 vCPUs (AMD EPYC).", "r²SCAN relaxation of the superlattice (120 atoms): 247 s on 16 vCPUs (AMD EPYC)."]}